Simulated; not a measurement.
{"formula": "CuZn2SeO6", "space_group": "C2/c", "property": "Bader charges", "method": {"name": "r²SCAN+U (U = 3 eV on Cu), with Bader's analysis of the density", "program": "our DFT code", "known_error": "In our tests on over 100 crystals, our DFT code's and VASP's mean charges of an element differed by 0.01 e in the median, and by about 0.3 e at most, in perchlorates, where our DFT code's match a calculation with all the electrons."}, "notes": ["A Bader charge is not an oxidation state: in a salt it's usually smaller, and in an alloy it also counts how the atoms share the space.", "Our own script averages the atoms' charges, and gives any maximum of the density on a bond between two like atoms of a non-metal or metalloid to those atoms.", "The remaining notes are on the crystal's structure and ground state.", "In our tests on ten oxides and oxychlorides of divalent Cu, the gap in r²SCAN with a U missed measured ones by 0.4 eV on average, and was from 1.0 too narrow to 0.4 too wide.", "r²SCAN+U can choose the wrong magnetic order, or give one to a crystal that really has none."], "values": {"mean_charges_e": {"Cu": 1.25, "Zn": 1.38, "Se": 2.9, "O": -1.15}, "mean_basin_volumes_Å3": {"Cu": 9.0, "Zn": 10.2, "Se": 6.3, "O": 11.7}}, "structure": {"cell": {"a": 9.333, "b": 8.597, "c": 5.308, "beta": 93.76}, "sites": [["Cu", "4e", 0, 0.0823, 0.25], ["Zn", "8f", 0.1782, 0.3983, 0.2871], ["Se", "4e", 0, 0.7434, 0.25], ["O", "8f", 0.0941, 0.2448, 0.0583], ["O", "8f", 0.1142, 0.0982, 0.6444], ["O", "8f", 0.1233, 0.3969, 0.6426]], "relaxed_in": "r²SCAN+U (U = 3 eV on Cu)", "starting_structure": "a calculated one from the Alexandria database"}, "ground_state": {"method": "r²SCAN+U", "program": "our DFT code", "energy_above_hull_meV_per_atom": 63, "magnetic_order": "antiferromagnetic"}, "run_times": {"this_property": ["Our DFT code, r²SCAN+U single point with Bader charges (40 atoms, 112 k-points, spin-polarised): 86 s on 16 vCPUs (AMD EPYC)."]}}